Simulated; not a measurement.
{"material": "Sc₃Si₅ on 4H-SiC(000-1)", "family": "contacts to silicon carbide", "design": {"semiconductor": "4H-SiC", "face": "(000-1)", "contact": "Sc3Si5"}, "name": "Sc₃Si₅ on 4H-SiC(000-1)", "semiconductor": "4H-SiC", "semiconductor_face": "(000-1)", "contact": "Sc3Si5", "contact_structure": "AlB₂ type with ordered vacancies", "contact_space_group": "P-62m", "spin": "none, so any magnetic order is left out", "terminating_element": null, "segregated_element": null, "method": "Periodic cells of alternating semiconductor and contact, each with two interfaces and its own orientation of the contact, which takes the strain. The learned potential PET-MAD chose each cell's endings and arrangement. Our DFT code then relaxed all but the semiconductor's middle in r²SCAN (PAW, 480 eV). A barrier joins r²SCAN's Fermi level to the bulk's HSE06 band edges through the electrostatic potential in that middle, with spin–orbit coupling in the valence edge. It is the named face's, and the interface energy is the mean of that face's and the opposite one's. The interface energy is against the bulk semiconductor and the strained contact, whose strain energy is the learned potential's, at the chemical potentials given, which are in the middle of any range that is left free, and against the pure element for any added atoms. That with no reservoir has each cell at the potentials that favour it least, of those that the two crystals allow. A relaxation has settled once its forces are under 0.12 eV/Å and the next step promises under 0.03 eV, or once they are under 0.35 eV/Å and two steps have gained under 0.03 eV.", "check_against_measurements": {"summary": "This method failed its comparison with measurements on such contacts. Against 8 published barriers of cleanly laid or reacted contacts on bare 6H-SiC, it was 0.39 eV off (root mean square), and 0.18 eV too high on average. Seven more, on oxygen-covered 3C-SiC, were 0.71 eV too low. Over all 15, the difference between two contacts was 0.51 eV off, which is worse than the 0.41 eV of predicting none, and had the right sign in only 12 of 23 pairs that differ by 0.2 eV or more. Most compounds, and interface energies, are unchecked. The calculated gaps are 0.11 to 0.14 eV under the measured ones in Hara's thesis (Kyoto University). So these values are this method's, and aren't known to be a real contact's.", "properties": {}}, "notes": ["with one cell, the barrier is that of the arrangement found, and another search could give a different one", "on this polar face the barrier is rough, as the potential's slope in the semiconductor's middle is followed in a straight line to the face", "every interface is clean and at 0 K; the search lets the outer 3 to 4 Å of each crystal mix, which for a reactive metal can take up most or all of the contact, as that may be only 11 Å thick", "the search is short and can miss the lowest arrangement, and the barriers have no image lowering or band bending", "the k-mesh is shifted to leave out the zone's centre, so states at a band's very edge aren't sampled; a negative barrier means that the Fermi level lies in the band, and its size is rough", "VASP supplied the band edges' small steps from the k-mesh to the true extrema, and the spin–orbit shift", "the search could add or remove outer atoms, so the element that meets the contact needn't be the one that usually ends this face"], "electron_barrier_eV": 0.73, "hole_barrier_eV": 2.41, "hse06_band_gap_eV": 3.14, "interface_energy_J_per_m2": 1.32, "interface_energy_with_no_reservoir_J_per_m2": 1.55, "values_are": "means over the cells", "cells_without_a_result": 0, "barrier_standard_error_eV": 0.27, "barrier_standard_error_is": "from the 0.27 eV by which such a contact's cells usually scatter", "chemical_potentials_against_the_elements_eV": {"Si": -0.36, "C": -0.36, "Sc": -1.12}, "cells": [{"contact_face": "(0001)", "contact_strains_percent": [-2.4, -2.4], "area_angstrom2": 32.8, "formula": "C36Sc13Si55", "electron_barrier_eV": 0.73, "hole_barrier_eV": 2.41, "interface_energy_J_per_m2": 1.32, "rough_electron_barrier_at_the_opposite_face_eV": 1.29, "k_mesh": [6, 6, 1], "largest_force_eV_per_angstrom": 0.071, "relaxation_settled": true, "thickest_mixed_layer_angstrom": 0.0, "contact_atoms": 32, "contact_atoms_over_3.6_angstrom_from_the_semiconductors": 24, "structure_from_the_learned_potential": {"lattice_angstrom": [[6.152, 0.0, 0.0], [3.076, 5.327, 0.0], [-3.066, -1.785, 38.783]], "species": ["Sc", "Sc", "Sc", "Si", "Si", "Si", "Si", "Si", "Si", "Si", "Si", "C", "C", "C", "C", "Si", "Si", "Si", "Si", "C", "C", "C", "C", "Si", "Si", "Si", "Si", "C", "C", "C", "C", "Si", "Si", "Si", "Si", "C", "C", "C", "C", "Si", "Si", "Si", "Si", "C", "C", "C", "C", "Si", "Si", "Si", "Si", "C", "C", "C", "C", "Si", "Si", "Si", "Si", "C", "C", "C", "C", "Si", "Si", "Si", "Si", "C", "C", "C", "C", "Si", "Si", "Si", "Si", "C", "C", "C", "C", "Sc", "Sc", "Sc", "Sc", "Si", "Si", "Si", "Si", "Si", "Sc", "Sc", "Sc", "Si", "Si", "Si", "Si", "Si", "Sc", "Sc", "Sc", "Si", "Si", "Si", "Si", "Si"], "cartesian_positions_angstrom": [[4.998, 1.524, -14.713], [1.893, 0.254, -14.711], [2.345, 3.577, -14.711], [4.659, 3.342, -12.75], [7.097, 2.373, -12.745], [6.709, 4.958, -12.749], [3.078, 5.335, -12.666], [4.595, 2.747, -10.407], [7.633, 2.611, -10.405], [6.231, 5.308, -10.407], [0.002, 0.005, -10.353], [3.018, 3.544, -9.782], [4.634, 0.949, -9.782], [1.579, 0.846, -9.781], [6.153, 3.555, -9.732], [3.056, 3.551, -7.874], [4.62, 0.911, -7.875], [1.552, 0.875, -7.874], [6.152, 3.555, -7.857], [7.685, 4.457, -7.253], [4.603, 4.431, -7.252], [3.076, 1.779, -7.251], [6.166, 1.775, -7.253], [3.076, 1.778, -5.352], [4.61, 4.438, -5.352], [6.156, 1.776, -5.353], [7.689, 4.447, -5.353], [4.615, 0.892, -4.721], [6.152, 3.553, -4.724], [1.54, 0.887, -4.721], [3.072, 3.553, -4.722], [4.614, 0.888, -2.832], [6.152, 3.552, -2.832], [1.538, 0.888, -2.832], [3.076, 3.552, -2.832], [0.0, 0.0, -2.209], [7.69, 2.664, -2.209], [6.152, 5.327, -2.209], [4.614, 2.664, -2.209], [0.0, 0.0, -0.315], [7.69, 2.664, -0.315], [6.152, 5.327, -0.315], [4.614, 2.664, -0.315], [4.614, 0.888, 0.315], [6.152, 3.552, 0.315], [1.538, 0.888, 0.315], [3.076, 3.552, 0.315], [4.614, 0.888, 2.203], [6.152, 3.552, 2.203], [1.538, 0.888, 2.203], [3.076, 3.552, 2.203], [3.076, 1.776, 2.826], [4.614, 4.44, 2.826], [6.152, 1.776, 2.826], [7.69, 4.44, 2.826], [3.076, 1.775, 4.716], [4.613, 4.439, 4.716], [6.151, 1.775, 4.716], [7.69, 4.439, 4.716], [4.613, 0.887, 5.356], [6.151, 3.551, 5.354], [1.538, 0.887, 5.356], [3.076, 3.55, 5.355], [6.151, 3.549, 7.227], [4.615, 0.884, 7.231], [3.075, 3.552, 7.231], [1.536, 0.885, 7.231], [1.537, 2.662, 7.863], [4.614, 2.661, 7.864], [-0.0, -0.003, 7.864], [3.075, -0.003, 7.864], [7.675, 2.665, 9.737], [4.626, 2.674, 9.738], [6.158, 5.31, 9.738], [0.001, -0.002, 9.745], [3.084, 3.561, 10.42], [4.62, 0.874, 10.42], [1.525, 0.888, 10.42], [6.153, 3.55, 10.436], [3.079, 1.773, 11.91], [7.755, 4.316, 12.145], [4.688, 4.554, 12.147], [6.013, 1.78, 12.149], [3.81, 0.498, 14.227], [3.823, 3.042, 14.227], [1.609, 1.778, 14.229], [3.079, 5.323, 14.226], [6.159, 3.551, 14.248], [5.029, 5.147, 16.229], [5.345, 1.772, 16.227], [8.109, 3.732, 16.23], [3.848, 0.454, 18.16], [6.164, 3.548, 18.207], [1.566, 1.775, 18.162], [0.01, 0.0, 18.211], [3.85, 3.095, 18.16], [5.076, 5.223, 20.15], [5.257, 1.773, 20.15], [8.156, 3.656, 20.151], [3.846, 0.462, 22.152], [6.167, 3.549, 22.073], [1.577, 1.775, 22.151], [0.012, 0.001, 22.104], [3.847, 3.09, 22.152]]}, "structure_relaxed_in_r2scan": {"lattice_angstrom": [[6.152, 0.0, 0.0], [3.076, 5.327, 0.0], [-3.067, -1.798, 38.827]], "species": ["Sc", "Sc", "Sc", "Si", "Si", "Si", "Si", "Si", "Si", "Si", "Si", "C", "C", "C", "C", "Si", "Si", "Si", "Si", "C", "C", "C", "C", "Si", "Si", "Si", "Si", "C", "C", "C", "C", "Si", "Si", "Si", "Si", "C", "C", "C", "C", "Si", "Si", "Si", "Si", "C", "C", "C", "C", "Si", "Si", "Si", "Si", "C", "C", "C", "C", "Si", "Si", "Si", "Si", "C", "C", "C", "C", "Si", "Si", "Si", "Si", "C", "C", "C", "C", "Si", "Si", "Si", "Si", "C", "C", "C", "C", "Sc", "Sc", "Sc", "Sc", "Si", "Si", "Si", "Si", "Si", "Sc", "Sc", "Sc", "Si", "Si", "Si", "Si", "Si", "Sc", "Sc", "Sc", "Si", "Si", "Si", "Si", "Si"], "cartesian_positions_angstrom": [[5.001, 1.543, -14.73], [1.91, 0.26, -14.722], [2.327, 3.577, -14.726], [4.619, 3.322, -12.75], [7.137, 2.37, -12.749], [6.708, 4.952, -12.754], [3.079, 5.335, -12.681], [4.593, 2.735, -10.404], [7.639, 2.611, -10.403], [6.224, 5.306, -10.408], [-0.0, 0.001, -10.358], [3.023, 3.546, -9.769], [4.632, 0.937, -9.771], [1.572, 0.845, -9.771], [6.152, 3.55, -9.728], [3.055, 3.548, -7.872], [4.619, 0.907, -7.873], [1.552, 0.872, -7.874], [6.151, 3.551, -7.86], [7.684, 4.453, -7.246], [4.604, 4.429, -7.245], [3.075, 1.776, -7.244], [6.166, 1.772, -7.246], [3.076, 1.776, -5.35], [4.61, 4.436, -5.352], [6.157, 1.774, -5.352], [7.688, 4.445, -5.352], [4.615, 0.891, -4.719], [6.152, 3.552, -4.721], [1.539, 0.885, -4.719], [3.072, 3.552, -4.719], [4.614, 0.888, -2.832], [6.152, 3.552, -2.832], [1.538, 0.888, -2.832], [3.076, 3.552, -2.832], [0.0, 0.0, -2.209], [7.69, 2.664, -2.209], [6.152, 5.327, -2.209], [4.614, 2.664, -2.209], [0.0, 0.0, -0.315], [7.69, 2.664, -0.315], [6.152, 5.327, -0.315], [4.614, 2.664, -0.315], [4.614, 0.888, 0.315], [6.152, 3.552, 0.315], [1.538, 0.888, 0.315], [3.076, 3.552, 0.315], [4.614, 0.888, 2.203], [6.152, 3.552, 2.203], [1.538, 0.888, 2.203], [3.076, 3.552, 2.203], [3.076, 1.776, 2.826], [4.614, 4.44, 2.826], [6.152, 1.776, 2.826], [7.69, 4.44, 2.826], [3.076, 1.776, 4.717], [4.613, 4.44, 4.717], [6.152, 1.776, 4.717], [7.69, 4.44, 4.717], [4.613, 0.889, 5.352], [6.152, 3.552, 5.351], [1.538, 0.889, 5.352], [3.076, 3.552, 5.352], [6.152, 3.553, 7.233], [4.615, 0.888, 7.236], [3.076, 3.554, 7.237], [1.536, 0.888, 7.236], [1.537, 2.666, 7.861], [4.615, 2.665, 7.861], [-0.0, 0.001, 7.856], [3.075, -0.0, 7.86], [7.674, 2.67, 9.749], [4.627, 2.676, 9.748], [6.154, 5.313, 9.748], [0.001, 0.002, 9.745], [3.082, 3.564, 10.401], [4.619, 0.878, 10.401], [1.526, 0.889, 10.4], [6.152, 3.553, 10.429], [3.078, 1.784, 11.902], [7.742, 4.323, 12.144], [4.7, 4.547, 12.149], [6.023, 1.79, 12.148], [3.8, 0.495, 14.236], [3.831, 3.037, 14.238], [1.613, 1.784, 14.237], [3.079, 5.322, 14.227], [6.162, 3.547, 14.262], [5.007, 5.111, 16.228], [5.379, 1.764, 16.229], [8.095, 3.758, 16.237], [3.846, 0.451, 18.192], [6.162, 3.548, 18.219], [1.563, 1.77, 18.198], [0.008, -0.008, 18.224], [3.847, 3.083, 18.196], [5.042, 5.154, 20.194], [5.33, 1.769, 20.192], [8.114, 3.718, 20.192], [3.846, 0.45, 22.147], [6.162, 3.544, 22.136], [1.574, 1.776, 22.158], [0.015, -0.007, 22.172], [3.845, 3.081, 22.148]]}}], "notes_on_the_results": {"notes": ["the search could add or remove atoms at the chemical potentials given, as if from a reservoir, and the interface energy includes what that gained; had the two crystals been their only source, with pure elements left over, the same cells would give 1.55 J/m², or less if those elements reacted in turn"]}, "run_times": ["structure search with the learned potential PET-MAD (104 atoms): 550 s on 16 vCPUs (AMD EPYC).", "r²SCAN relaxation in our DFT code (104 atoms): 114 s on 16 vCPUs (AMD EPYC).", "r²SCAN single point in our DFT code (104 atoms): 163 s on 16 vCPUs (AMD EPYC)."]}